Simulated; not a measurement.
{"formula": "BiCuOSe", "space_group": "P4/nmm", "property": "shifts of the vibrations at Γ with pressure", "method": {"name": "harmonic modes at Γ, from force constants by perturbation theory in r²SCAN, in cells with 2% less and more volume, with the shape and atoms relaxed", "program": "The DFT code, with our own scripts for the modes and their slopes", "known_error": "In our tests on 14 insulators without moments, half of 62 measured slopes, all under 10 cm⁻¹ per GPa, were met within 0.4, and nine in ten within 1.1."}, "notes": ["A Grüneisen parameter is −d ln ν/d ln V, and a slope is that times the frequency over the bulk modulus, both at zero pressure and 0 K.", "Under 50 cm⁻¹ neither a Grüneisen parameter nor a slope counts as a value, since a small error in the forces can change them much.", "In our tests, two codes' Grüneisen parameters differed by up to 0.15 for lines above 170 cm⁻¹, and mostly by up to 0.4 for those from 90 to 150, and none under 90 was compared. For a line near 90 cm⁻¹ that pressure softens fast, they were −5.9 and −4.4.", "Polar modes are taken at their transverse frequencies.", "The vibrations are calculated without spin–orbit coupling, which can shift them with such heavy atoms.", "The remaining notes are on the crystal's structure and ground state.", "The ground state's two gaps alone don't show whether spin–orbit coupling has inverted the bands.", "r²SCAN puts Cu's and Ag's filled d levels too high, so such a compound's gap is typically 0.6 to 1.1 eV too narrow, and can close.", "With spin–orbit coupling a gap in r²SCAN is usually too narrow, unless the bands are inverted, so it needn't be nearer the real one than the gap without."], "structure": {"origin_choice": 2, "cell": {"a": 3.916, "c": 9.035}, "sites": [["Bi", "2c", 0.25, 0.25, 0.3612], ["Cu", "2a", 0.75, 0.25, 0], ["O", "2b", 0.75, 0.25, 0.5], ["Se", "2c", 0.25, 0.25, 0.8276]], "relaxed_in": "r²SCAN", "starting_structure": "a calculated one from the Materials Project"}, "values": {"highest_mode_slope_cm-1_per_GPa": 5.6, "highest_mode_gruneisen_parameter": 1.13, "least_gruneisen_parameter_of_modes_from_50_cm-1": 0.9, "modes": [{"frequency_cm-1": 40, "symmetry": "Eu", "allowed_in": "infrared", "gruneisen_parameter": null, "slope_cm-1_per_GPa": null, "kinetic_energy_and_motion": "Bi 41%, Se 34%, Cu 25%"}, {"frequency_cm-1": 61, "symmetry": "Eg", "allowed_in": "Raman", "gruneisen_parameter": 2.5, "slope_cm-1_per_GPa": 1.8, "kinetic_energy_and_motion": "Bi 79%"}, {"frequency_cm-1": 69, "symmetry": "Eg", "allowed_in": "Raman", "gruneisen_parameter": 3.5, "slope_cm-1_per_GPa": 2.9, "kinetic_energy_and_motion": "Cu 48%, Se 31%, Bi 21%"}, {"frequency_cm-1": 75, "symmetry": "A2u", "allowed_in": "infrared", "gruneisen_parameter": 3.3, "slope_cm-1_per_GPa": 2.9, "kinetic_energy_and_motion": "Se 42%, Bi 39%, Cu 19%"}, {"frequency_cm-1": 90, "symmetry": "Eu", "allowed_in": "infrared", "gruneisen_parameter": 5.2, "slope_cm-1_per_GPa": 5.5, "kinetic_energy_and_motion": "Cu 57%, Se 39%"}, {"frequency_cm-1": 102, "symmetry": "B1g", "allowed_in": "Raman", "gruneisen_parameter": 2.6, "slope_cm-1_per_GPa": 3.1, "kinetic_energy_and_motion": "Cu 100%"}, {"frequency_cm-1": 141, "symmetry": "A2u", "allowed_in": "infrared", "gruneisen_parameter": 2.5, "slope_cm-1_per_GPa": 4.2, "kinetic_energy_and_motion": "Cu 63%, Se 33%"}, {"frequency_cm-1": 148, "symmetry": "Eg", "allowed_in": "Raman", "gruneisen_parameter": 2.8, "slope_cm-1_per_GPa": 4.9, "kinetic_energy_and_motion": "Se 62%, Cu 37%"}, {"frequency_cm-1": 151, "symmetry": "A1g", "allowed_in": "Raman", "gruneisen_parameter": 0.9, "slope_cm-1_per_GPa": 1.7, "kinetic_energy_and_motion": "Bi 87%"}, {"frequency_cm-1": 177, "symmetry": "A1g", "allowed_in": "Raman", "gruneisen_parameter": 1.51, "slope_cm-1_per_GPa": 3.2, "kinetic_energy_and_motion": "Se 87%"}, {"frequency_cm-1": 251, "symmetry": "Eu", "allowed_in": "infrared", "gruneisen_parameter": 1.91, "slope_cm-1_per_GPa": 5.7, "kinetic_energy_and_motion": "O 92%; stretches Bi–O"}, {"frequency_cm-1": 354, "symmetry": "B1g", "allowed_in": "Raman", "gruneisen_parameter": 1.09, "slope_cm-1_per_GPa": 4.6, "kinetic_energy_and_motion": "O 100%; stretches Bi–O"}, {"frequency_cm-1": 408, "symmetry": "A2u", "allowed_in": "infrared", "gruneisen_parameter": 0.99, "slope_cm-1_per_GPa": 4.8, "kinetic_energy_and_motion": "O 92%; stretches Bi–O"}, {"frequency_cm-1": 419, "symmetry": "Eg", "allowed_in": "Raman", "gruneisen_parameter": 1.13, "slope_cm-1_per_GPa": 5.6, "kinetic_energy_and_motion": "O 100%; stretches Bi–O"}], "bulk_modulus_GPa": 85, "percent_change_of_axes_for_1_percent_of_volume": {"a": 0.24, "c": 0.51}}, "measured": ["Measured: bulk modulus 83 GPa (powder, synchrotron XRD in diamond anvil cell)."], "ground_state": {"method": "r²SCAN", "program": "dft", "energy_above_hull_meV_per_atom": 0, "magnetic_order": "none"}, "notes_on_the_results": {"notes": ["A separate calculation of its harmonic spectrum, by frozen waves, found no imaginary mode at its own wavevectors."]}, "run_times": {"this_property": ["r²SCAN relaxation in a fixed cell, 5 runs (8 atoms, 256 k-points): from 11 s (1 step) to 20 s (3 steps) on 4 vCPUs (AMD EPYC), summing to 83 s.", "r²SCAN DFPT Γ-point phonons with their ground state, 3 runs (8 atoms): from 25 s (256 k-points) to 78 s (1,152 k-points) on 16 vCPUs (AMD EPYC), summing to 2.6 min.", "r²SCAN DFPT Γ-point phonons with their ground state (8 atoms, 1,152 k-points): 6 s on one H100 GPU.", "Together these used 47 vCPU-minutes and 6 s of an H100."]}}